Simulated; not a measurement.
{"formula": "YVO4", "space_group": "I4_1/a", "property": "point defect", "of": {"defect": "Zr on Y's site"}, "method": {"name": "HSE06 supercell at one k-point, with the atoms held where r²SCAN left them after a search in PBEsol, and corrected for its size", "program": "VASP 6.6.1, with our DFT code for the band gap and the permittivities, and pydefect 0.10.1 for the correction", "known_error": "Twenty donors' levels were 0.13 eV from measured ones on average, but the eight deeper than 0.1 eV were 0.3 off and the worst 1.2."}, "notes": ["Charges from +1 to −3 were calculated, in a supercell of 60 atoms whose images lie 9.7 Å apart. There, at one mean-value k-point, away from Γ, VASP relaxed 18 defect structures with PBEsol, and then, with r²SCAN, the best at each charge that the defect held. A relaxation stops, often at its first step in the second functional, once it is predicted to gain under 4 meV more in the first or 8 meV in the second, and that gain is counted. One that runs out of steps may have up to 50 meV left. The size correction (after Kumagai and Oba) uses a static permittivity of 12.0 to 17.4 by axis.", "Only the nearest neighbours are listed, so longer bonds may be left out.", "In such a compound of V, HSE06's gap may be too wide as well as too narrow, and the levels' depths err with it.", "The remaining notes are on the crystal's structure and ground state.", "A real form can lie above another if it is made at high pressure or temperature. DFT can also misrank two forms, as r²SCAN puts rutile above anatase, and hcp Co above bcc.", "In our tests on thirteen oxides of pentavalent V, the gap in r²SCAN was from 13% narrower than the measured one to 30% wider, and more often wider."], "caution": "Some of these results are doubtful; see the notes after them.", "structure": {"origin_choice": 2, "cell": {"a": 5.028, "c": 11.203}, "sites": [["Y", "4a", 0, 0.25, 0.125], ["V", "4b", 0, 0.25, 0.625], ["O", "16f", 0.1446, 0.0034, 0.2946]], "relaxed_in": "r²SCAN", "starting_structure": "a calculated one from the Materials Project"}, "values": {"host_band_gap_eV": 4.4, "stable_charges": [1, 0], "further_charges_may_be_stable": true, "transition_levels": [{"charges": "+1/0", "above_valence_band_eV": 3.08, "below_conduction_band_eV": 1.32}]}, "ground_state": {"method": "r²SCAN", "program": "our DFT code", "energy_above_hull_meV_per_atom": 24, "magnetic_order": "none"}, "notes_on_the_results": {"notes": ["VASP then ran HSE06 on three of the defect's structures and on the perfect cell, with the atoms held. Those are the states that were stable in r²SCAN or might become so, and the hybrid hasn't tested any other charge. The valence-band top is the perfect cell's highest level, moved by r²SCAN's step from its k-point to the true top, and the gap of 4.4 eV is HSE06's by our DFT code.", "As the Fermi level rises through the gap, the defect's charge goes from +1 to 0. (+1/0) lies 3.08 eV above the valence-band top and 1.32 eV below the conduction-band bottom. No negative state was found to be stable in the gap (but no starting structure put a second electron into the first one's distortion).", "Counting from the valence-band top, the study from r²SCAN's energies, in the same gap, has (+1/0) at 3.37 eV. That study's energy at a charge of 0 isn't plain r²SCAN's, whose self-interaction tends to spread a carrier. The trapped electron's energy is taken from its orbital, as calculated in the same structure without that carrier.", "At a charge of +1, it has 8 O at 2.20 to 2.30 Å, where Y had 8 O at 2.35 to 2.38 Å. At a charge of 0, with one unpaired electron and 92% of the atoms' spin on one V, it has 8 O at 2.08 to 2.36 Å, where Y had 8 O at 2.35 to 2.38 Å.", "At a charge of 0, HSE06 leaves a force of 0.7 eV/Å, net of any in the perfect cell, on an atom, so that state might gain up to some tenths of an eV by relaxing. With self-interaction taken out, the study in r²SCAN traps an electron 1.03 eV from the conduction-band bottom, at a charge of 0. Methods can differ by half an eV or more on such a carrier, even on one structure.", "Where Zr has a partly filled d or f shell, its levels are less sure, since its structures and spins are r²SCAN's, and a hybrid too can misplace such a shell. At a charge of −1 the extra electrons spread widely from each of the search's usual starting structures that settled in PBEsol, whose conduction band lies too low. A DX centre isn't ruled out.", "The remaining notes are on the crystal's structure and ground state.", "The crystal lies 24 meV per atom above another structure of this formula, a measured one (COD 9009764) in space group I4_1/amd."]}, "run_times": {"this_property": ["Our DFT code, r²SCAN single point (12 atoms, 75 k-points): 4 s on 4 vCPUs (Intel Xeon 6975P-C).", "Our DFT code, HSE06 single point with band energies (12 atoms, 32 k-points, bands at 2 k-points): 19 s on 16 vCPUs (Intel Xeon).", "Our DFT code, r²SCAN single point with band energies (12 atoms, 128 k-points, bands at 4 k-points): 6 s on 4 vCPUs (AMD EPYC).", "Our DFT code, r²SCAN DFPT Γ-point phonons, permittivity and Born charges with their ground state (12 atoms, 75 k-points, further k-points of its own for the field's response): 27 s on 4 vCPUs (Intel Xeon 6975P-C).", "pydefect, finite-size charge corrections, 29 runs: 2 to 3 s each on 4 vCPUs (AMD EPYC), summing to 63 s.", "Its runs, timed or not, include those on the perfect crystal, and the semilocal search for the defect's structures."]}}